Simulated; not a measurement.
{"formula": "MnNpO4", "space_group": "Cmmm", "property": "magnetic ground state among collinear orders", "method": {"name": "r²SCAN+U (U = 1.7 eV on Mn)", "program": "dft", "known_error": "On oxides and halides with a U in our tests, it told rightly whether a magnet has a net moment or is an antiferromagnet in 158 of 184, missed measured ordered moments by 0.3 μB on average, and gave an order to 10 of 11 that really have none."}, "notes": ["The moments are spins alone, and a site's is that within a sphere whose radius is about 0.4 of its atom's shortest bond.", "A label such as O1 counts that element's sites, in the structure's order.", "The values with spin–orbit coupling rest on a further run, with no atom moved and the spins started along c. All the others leave it out. A small change in an actinide's spin doesn't show that the coupling matters little.", "The polarisation is averaged over about 0.1 eV.", "A partly filled 5f shell has several states in r²SCAN, and a calculation can end in one that is up to 0.1 eV per atom above the lowest, with another gap and another ranking of the magnetic orders.", "The moments on neptunium are the spins alone, without the orbital moment, which opposes the spin and is usually as large or larger. The real moments on neptunium, and their order, may be quite different, or they may vanish.", "The fillings of the 5f orbitals in these states weren't compared, so some of the difference between them may not be a coupling of the spins."], "caution": "Some of these results are doubtful; see the notes after them.", "values": {"magnetic_order": "ferromagnetic", "kind_of_order_is_decided_in_this_method": true, "net_moment_μB_per_formula_unit": 6.0, "magnetisation_T": 0.91, "site_moments_μB": {"Mn": 4.01, "Np": 1.25, "O1": -0.05, "O2": -0.08}, "spin_polarisation_at_fermi_level_percent": 100, "whole_band_gap_of_the_insulating_spin_eV": 2.35, "with_spin_orbit": {"sizes_of_spin_moments_μB": {"Mn": 4.01, "Np": 1.15}, "net_spin_moment_μB_per_formula_unit": 5.92}, "without_it_on_the_same_k_points": {"sizes_of_spin_moments_μB": {"Mn": 4.01, "Np": 1.25}, "net_spin_moment_μB_per_formula_unit": 6.0}, "list_of_orders": [{"order": "parallel spins", "energy_meV_per_magnetic_atom": 0}, {"order": "spins opposed in none of the Mn–Mn pairs at 3.47 Å, none of the Mn–Np pairs at 3.73 Å and half at 3.76 Å", "energy_meV_per_magnetic_atom": 21}, {"order": "spins opposed in none of the Mn–Mn pairs at 3.47 Å, half of the Mn–Np pairs at 3.73 Å and half at 3.76 Å", "energy_meV_per_magnetic_atom": 38}, {"order": "spins opposed in all of the Mn–Mn pairs at 3.47 Å, half of the Mn–Np pairs at 3.73 Å and half at 3.76 Å (1.0 μB on Np)", "energy_meV_per_magnetic_atom": 42}, {"order": "Mn opposed to Np (spins opposed in none of the Mn–Mn pairs at 3.47 Å, all of the Mn–Np pairs at 3.73 Å and all at 3.76 Å) (0.6 μB on Np)", "energy_meV_per_magnetic_atom": 68}]}, "structure": {"cell": {"a": 6.61, "b": 6.675, "c": 3.473}, "sites": [["Mn", "2a", 0, 0, 0], ["Np", "2c", 0.5, 0, 0.5], ["O", "4h", 0.206, 0, 0.5], ["O", "4i", 0, 0.3061, 0]], "relaxed_in": "r²SCAN+U (U = 1.7 eV on Mn)", "starting_structure": "a calculated one, made by putting other elements into a structure from the Materials Project or the Crystallography Open Database and relaxing it with the learned potential PET-OMat"}, "ground_state": {"method": "r²SCAN+U", "program": "dft", "energy_above_hull_meV_per_atom": 9}, "notes_on_the_results": {"notes": ["By their coarse meshes of k-points, the list's energies can be several meV off.", "This is the lowest state found from 11 collinear starts. The list's distances and energies, per Mn or Np atom, are from rougher runs with fewer k-points, on the structure relaxed from parallel spins. With the two compared states relaxed and with the full k-points, the best other state of short period (spins opposed in none of the Mn–Mn pairs at 3.47 Å, half of Mn–Np at 3.73 Å and half at 3.76 Å) lies 35 meV per Mn or Np atom higher. An order that turns over less often, as with two layers up and two down, or unevenly, as with one spin in four, lies closer to parallel spins, at +18.9 meV per Mn or Np atom with the full k-points, but isn't counted as the best other state. The list leaves out further states, from +41 up.", "The electrons with a U may settle in several states, and this is the lowest that a search found in this cell.", "It is a half-metal, with its gap in the minority spin. r²SCAN puts the filled 5f levels of neptunium too high and the empty ones too low, which can close a gap, and then makes its magnetic order and spin polarisation unreliable.", "The crystal comes out as a metal with its U, which suits insulators: a U favours moments, and an order of charges or orbitals that would open a gap can be missed."]}}